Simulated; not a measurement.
{"formula": "NdTl3", "space_group": "Pm-3m", "property": "orbital make-up of the electronic states", "method": {"name": "r²SCAN, with Löwdin's projections of the states", "program": "our DFT code", "known_error": "In our tests on 61 crystals, our DFT code and VASP agreed within 0.05 eV on a centre and 1 point on a share nine times in ten, but another choice of orbitals often changes a share by 10 to 60% of itself, and typically moves a centre by 0.1 eV, or by 0.3 for an early metal's d and 0.7 for a metal's p."}, "notes": ["Our DFT code projects the states on free atoms' orbitals, made orthogonal by Löwdin's method, and our own script averages over energy, so counts and shares are approximate.", "A shell's centre is the mean energy of the middle 80% of its filled states, over all its element's atoms, and its marks are the means around their 10% and 90% points. Its count includes its share of the bonds, so a formally empty shell has one too.", "Energies are from the Fermi level, and states are counted down to −17 eV. A shell may have gaps between its marks, so its centre is a mean and needn't be a level. Weight in a distant band can pull a mark far out, and the centre too.", "Densities of states are of both spins, and are converged to about 5%, except beside narrow peaks and in dips. Those at the Fermi level are averaged over about 0.1 eV, so beside a steep edge they take in its tail.", "The rest of the states lies in shells that aren't named, such as most elements' outer s, or in no orbital, as between the atoms. Most metals' empty p shells aren't projected on, so their neighbours' counts and shares take in part of that weight.", "The d shell of Nd is wide enough to take in part of the neighbours' states, so its weight in the filled states and at the Fermi level can be too high.", "These states are calculated without spin–orbit coupling, which would split Tl 6p.", "The remaining notes are on the crystal's structure and ground state.", "Nd is calculated as trivalent, with its 4f electrons held in the core, so their moment and levels are left out. Its PAW file is pslibrary's, regenerated with an added f projector that was set by agreement with VASP.", "The ground state's values with spin–orbit coupling are our DFT code's without it, plus the changes that VASP finds in r²SCAN, since our DFT code can't add it with our PAW files that hold 4f electrons in the core."], "values": {"filled_shells": {"Nd 5d": {"electrons_per_atom": 2.3, "centre_eV": -1.97, "lower_mark_eV": -7.1, "upper_mark_eV": -0.2}, "Tl 6s": {"electrons_per_atom": 1.4, "centre_eV": -6.22, "lower_mark_eV": -8.7, "upper_mark_eV": -3.3}, "Tl 6p": {"electrons_per_atom": 1.7, "centre_eV": -2.57, "lower_mark_eV": -7.7, "upper_mark_eV": -0.4}}, "states_at_the_fermi_level_per_eV_per_atom": 0.47, "mean_states_per_eV_per_atom_in_ranges_from_the_fermi_level": {"−1.5 to 0 eV": 0.69, "−0.3 to 0 eV": 0.62, "0 to 0.3 eV": 0.32, "0 to 1.5 eV": 0.4}, "shares_at_the_fermi_level_percent": {"Tl 6p": 50, "Nd 5d": 36, "Tl 6s": 11, "the rest": 3}, "states_at_the_fermi_level_per_eV_per_atom_of_its_element": {"Nd 5d": 0.68, "Tl 6s": 0.068, "Tl 6p": 0.31}}, "structure": {"cell": {"a": 4.796}, "sites": [["Nd", "1a", 0, 0, 0], ["Tl", "3c", 0, 0.5, 0.5]], "relaxed_in": "r²SCAN", "starting_structure": "a measured one from the Crystallography Open Database"}, "ground_state": {"method": "r²SCAN", "program": "our DFT code", "energy_above_hull_meV_per_atom": 0, "magnetic_order_without_4f_moments": "none"}, "notes_on_the_results": {"notes": ["Within 1.5 eV of the Fermi level the density of states, per eV and atom and averaged over about 0.1 eV, is highest (0.88) at −1.00 eV. It stays above half of that from −1.73 to +0.03 eV, which reaches beyond those 1.5 eV. Within 1.5 eV of the Fermi level it is lowest (0.26) at +0.25 eV.", "The remaining notes are on the crystal's structure and ground state.", "Spin–orbit coupling takes the ground state's density of states at the Fermi level from 0.47 to 0.58 per eV per atom."]}, "run_times": {"this_property": ["Our DFT code, r²SCAN single point with density of states (4 atoms, 8×8×8 k-mesh, 14×14×14 k-mesh for the density of states): 12 s on 4 vCPUs (AMD EPYC)."]}}